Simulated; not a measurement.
{"formula": "TlCoGaF6", "space_group": "C2", "property": "electric field gradients and quadrupole couplings", "method": {"name": "r²SCAN+U (U = 2.3 eV on Co)", "program": "dft", "known_error": "In our tests on 74 crystals, none a known magnet or with a U, 83 quadrupole couplings lay typically 10% from the measured ones, but small ones can be far off, and in four salts with nearly degenerate d orbitals Fe's Mössbauer splittings were mostly 1.6 to 3 times too large."}, "notes": ["The gradients are for atoms at rest. Vzz is the tensor's principal value of largest size. A coupling is the size of eQVzz/h, for the isotope's tabulated quadrupole moment Q (Stone, IAEA, INDC(NDS)-0833, 2021). A site's number counts its element's sites in the structure's order.", "Spin–orbit coupling is left out, which can move the gradients at and beside Tl. In our tests it moved some heavy elements' by next to nothing, and Bi's in Bi₂Se₃ by over half.", "We haven't compared a gradient at Tl with measurement, so the known error doesn't cover it.", "The gradients are those of the magnetic state, whose order, uneven filling of the orbitals or slight distortion can give a site a gradient or an asymmetry that the structure's symmetry forbids. Where it makes a site's atoms differ, the largest is given. An NQR line leaves out the hyperfine field of that order, which would split it.", "The remaining notes are on the crystal's structure and ground state.", "The crystal's structure is within 0.1 Å of space group P312.", "In our tests on five chlorides and bromides, the gap in r²SCAN with a U was up to 1.5 eV too narrow. We have tested no fluoride, whose gap may be several eV too narrow.", "r²SCAN+U can choose the wrong magnetic order, or give one to a crystal that really has none.", "With a U, an order of the d orbitals can distort a crystal far more than it really does."], "caution": "Some of these results are doubtful; see the notes after them.", "values": {"sites": {"Tl": {"Vzz_1e21_V_per_m2": -7.1, "asymmetry": 0.02}, "Co": {"Vzz_1e21_V_per_m2": 9.12, "asymmetry": 0.15, "isotope": "59Co", "quadrupole_coupling_size_MHz": 92.6, "highest_NQR_line_MHz": 19.8}, "Ga": {"Vzz_1e21_V_per_m2": 0.63, "asymmetry": 0.7, "Vzz_axis": "along c", "isotope": "69Ga", "quadrupole_coupling_size_MHz": 2.62, "highest_NQR_line_MHz": 1.41}, "F1": {"Vzz_1e21_V_per_m2": 7.33, "asymmetry": 0.98}, "F2": {"Vzz_1e21_V_per_m2": 7.36, "asymmetry": 0.91}, "F3": {"Vzz_1e21_V_per_m2": 7.25, "asymmetry": 0.92}}}, "structure": {"cell": {"a": 5.298, "b": 9.161, "c": 6.025, "beta": 90.16}, "sites": [["Tl", "2a", 0, 0, 0], ["Co", "2b", 0, 0.6671, 0.5], ["Ga", "2b", 0, 0.3337, 0.5], ["F", "4c", 0.1159, 0.4899, 0.6809], ["F", "4c", 0.1724, 0.1934, 0.6777], ["F", "4c", 0.2041, 0.8166, 0.6766]], "relaxed_in": "r²SCAN+U (U = 2.3 eV on Co)", "starting_structure": "a calculated one from the Alexandria database"}, "ground_state": {"method": "r²SCAN+U", "program": "dft", "energy_above_hull_meV_per_atom": 27, "magnetic_order": "ferromagnetic", "kind_of_order_is_decided_in_this_method": false}, "notes_on_the_results": {"notes": ["By Löwdin's projections, Ga's p orbital along the axis of Vzz holds 0.36 electrons, and the two across it 0.38 each on average. These counts move charge from anions to cations, so they compare only between sites with like neighbours, and to about 0.03 electron. In our tests an imbalance of under 0.2 electron followed the gradient poorly.", "Where the asymmetry is near 1, Vzz's sign and axis say little.", "The remaining notes are on the crystal's structure and ground state.", "The crystal's relaxation began in space group P312 with 9 atoms in the primitive cell, and didn't keep that symmetry.", "The magnetic order is undecided, since the lowest states are too close to rank with confidence.", "The electrons with a U may settle in several states, and this is the lowest that a search found in this cell."]}, "run_times": {"this_property": ["r²SCAN+U single point with electric field gradients (9 atoms, 294 k-points, spin-polarised): 35 s on 16 vCPUs (Intel Xeon).", "r²SCAN+U single point (9 atoms, 294 k-points, spin-polarised): 41 s on 16 vCPUs (Intel Xeon).", "Together these used 20 vCPU-minutes."]}}